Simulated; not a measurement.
{"formula": "CaPdAuSn", "space_group": "F-43m", "property": "Mössbauer parameters", "of": {"nucleus": "197Au"}, "method": {"name": "r²SCAN", "program": "dft", "known_error": "In our tests on ten salts, and no alloy, its splittings missed the measured ones by 0.4 mm/s on average, and by as much where they were small."}, "notes": ["The parameters are for atoms at rest. They are calculated with harder PAW data than usual. Velocities are for the γ ray of 77.3 keV.", "The line was fitted to shifts from −1.47 to +2.45 mm/s, so one outside that range may be further off.", "The values leave out spin–orbit coupling."], "values": {"sites": {"Au": {"isomer_shift_mm_per_s": null, "quadrupole_splitting_mm_per_s": 0}}}, "structure": {"cell": {"a": 6.86}, "sites": [["Ca", "4a", 0, 0, 0], ["Pd", "4c", 0.25, 0.25, 0.25], ["Au", "4d", 0.75, 0.75, 0.75], ["Sn", "4b", 0.5, 0.5, 0.5]], "relaxed_in": "r²SCAN", "starting_structure": "a calculated one from the Alexandria database"}, "ground_state": {"method": "r²SCAN", "program": "dft", "energy_above_hull_meV_per_atom": 119, "magnetic_order": "none"}, "notes_on_the_results": {"notes": ["At Au the isomer shift comes out as +3.93 mm/s.", "By Löwdin's projections, Au's d orbitals hold 9.66 electrons. These counts move charge from anions to cations, so they compare only between sites with like neighbours, and to about 0.03 electron.", "The isomer shift is against a source in Pt, from the density at the nucleus by a straight line that is fitted to the measured shifts of 12 sites. It misses those by nearly a fifth of their range, so the shift isn't given as a value."]}, "run_times": {"this_property": ["r²SCAN single point with electric field gradients, 2 runs (4 atoms, 800 eV cutoff): 53 s (23×23×23 k-mesh) and 53 s (17×17×17 k-mesh) on 4 vCPUs.", "r²SCAN single point (4 atoms, 14×14×14 k-mesh): 14 s on 4 vCPUs (AMD EPYC).", "Together these used 8.0 vCPU-minutes."]}}